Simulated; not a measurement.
{"formula": "C9H10Br3NO", "space_group": "P-1", "property": "orbital make-up of the electronic states", "method": {"name": "r²SCAN+rVV10, with Löwdin's projections of the states", "program": "our DFT code", "known_error": "In our tests on 61 crystals, our DFT code and VASP agreed within 0.05 eV on a centre and 1 point on a share nine times in ten, but another choice of orbitals often changes a share by 10 to 60% of itself, and typically moves a centre by 0.1 eV, or by 0.3 for an early metal's d and 0.7 for a metal's p."}, "notes": ["Our DFT code projects the states on free atoms' orbitals, made orthogonal by Löwdin's method, and our own script averages over energy, so counts and shares are approximate.", "A shell's centre is the mean energy of the middle 80% of its filled states, over all its element's atoms, and its marks are the means around their 10% and 90% points. Its count includes its share of the bonds, so a formally empty shell has one too.", "What a shell has below the lowest energy that is counted, as in the 2s bands of N, O and F, is left out, so its count can be short.", "Energies are from the valence-band top, and states are counted down to −12 eV. A shell may have gaps between its marks, so its centre is a mean and needn't be a level. Weight in a distant band can pull a mark far out, and the centre too.", "The shares of the highest filled and the lowest empty state are means over any states that are degenerate with them. Those within 0.3 eV can differ, since a flatter band nearby can outweigh that state.", "The rest of the states lies in shells that aren't named, such as most elements' outer s, or in no orbital, as between the atoms.", "These states are calculated without spin–orbit coupling, which would split Br 4p.", "The remaining notes are on the crystal's structure and ground state.", "In a crystal of molecules, the gap in r²SCAN+rVV10 was typically 35 to 45% narrower than by G₀W₀ in our tests."], "structure": {"cell": {"a": 7.015, "b": 7.867, "c": 10.521, "alpha": 77.56, "beta": 79.49, "gamma": 66.96}, "sites": [["C", "2i", 0.0177, 0.4159, 0.2037], ["C", "2i", 0.0553, 0.1288, 0.7544], ["C", "2i", 0.1416, 0.5422, 0.677], ["C", "2i", 0.1491, 0.8303, 0.1552], ["C", "2i", 0.1599, 0.2488, 0.7899], ["C", "2i", 0.2079, 0.6299, 0.1342], ["C", "2i", 0.2432, 0.3601, 0.6772], ["C", "2i", 0.2547, 0.3197, 0.2306], ["C", "2i", 0.318, 0.478, 0.2419], ["H", "2i", -0.0008, 0.6524, 0.9618], ["H", "2i", 0.0251, 0.1711, 0.652], ["H", "2i", 0.1265, 0.924, 0.0614], ["H", "2i", 0.1526, -0.0195, 0.768], ["H", "2i", 0.2707, 0.8482, 0.1967], ["H", "2i", 0.254, 0.5199, 0.3384], ["H", "2i", 0.2827, 0.1618, 0.8527], ["H", "2i", 0.2985, 0.605, 0.0395], ["H", "2i", 0.3739, 0.2977, 0.608], ["H", "2i", 0.4864, 0.4404, 0.2311], ["O", "2i", 0.0443, 0.6796, 0.8666], ["N", "2i", 0.0057, 0.607, 0.1364], ["Br", "2i", 0.2194, 0.7288, 0.5612], ["Br", "2i", 0.3177, 0.1218, 0.3824], ["Br", "2i", 0.4177, 0.2051, 0.0762]], "relaxed_in": "r²SCAN+rVV10", "starting_structure": "a measured one from the Crystallography Open Database"}, "values": {"filled_shells": {"C 2p": {"electrons_per_atom": 2.6, "centre_eV": -4.77, "lower_mark_eV": -8.6, "upper_mark_eV": -1.7}, "H 1s": {"electrons_per_atom": 0.7, "centre_eV": -5.09, "lower_mark_eV": -9.2, "upper_mark_eV": -2.1}, "O 2p": {"electrons_per_atom": 4.7, "centre_eV": -3.6, "lower_mark_eV": -8.4, "upper_mark_eV": -0.8}, "N 2p": {"electrons_per_atom": 3.5, "centre_eV": -3.75, "lower_mark_eV": -9.0, "upper_mark_eV": -0.2}, "Br 4p": {"electrons_per_atom": 5.0, "centre_eV": -2.24, "lower_mark_eV": -5.5, "upper_mark_eV": -0.8}}, "shares_within_0.3_eV_of_the_valence_band_top_percent": {"C 2p": 31, "N 2p": 28, "Br 4p": 23, "O 2p": 6, "H 1s": 6, "the rest": 5}, "shares_within_0.3_eV_of_the_conduction_band_bottom_percent": {"Br 4p": 35, "C 2p": 33, "H 1s": 2, "N 2p": 1, "O 2p": 1, "the rest": 28}, "shares_of_the_highest_filled_state_percent": {"N 2p": 33, "C 2p": 30, "Br 4p": 18, "O 2p": 8, "H 1s": 6, "the rest": 5}, "shares_of_the_lowest_empty_state_percent": {"C 2p": 36, "Br 4p": 33, "H 1s": 3, "O 2p": 1, "the rest": 27}}, "ground_state": {"method": "r²SCAN+rVV10", "program": "our DFT code", "energy_above_hull_meV_per_atom": 275, "magnetic_order": "none"}, "run_times": {"this_property": ["Our DFT code, r²SCAN+rVV10 single point with density of states (48 atoms, 48 k-points, 432-point k-mesh for the density of states): 1.8 min on 16 vCPUs (AMD EPYC)."]}}